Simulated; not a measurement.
{"formula": "La2O3", "space_group": "Ia-3", "property": "relaxed structure and ground state", "method": {"name": "PBE", "program": "VASP 6.6.1", "in_general": "The crystal is relaxed with density functional theory in VASP, a plane-wave PAW code, using PBE, a GGA functional, with spin. DFT starts from a learned potential's guess (PET-MAD or PET-OMat) where that lies near the starting structure, and from the starting structure too where the guess goes far. A few collinear magnetic orders are tried wherever a moment survives, and the relaxation keeps the starting symmetry unless such an order lowers it. All this is at 0 K, for perfectly ordered crystals, without zero-point energy, spin–orbit coupling, a Hubbard U or long-range dispersion forces. VASP gives the energies, forces and stresses, and our own optimiser moves the atoms and the cell, with the stress corrected for the finite cutoff."}, "structure": {"cell": {"a": 11.404}, "sites": [["La", "8a", 0, 0, 0], ["La", "24d", 0.2791, 0, 0.25], ["O", "48e", 0.102, 0.1391, 0.6287]], "relaxed_in": "PBE", "starting_structure": "a calculated one from the Materials Project", "before_relaxation": {"space_group": "Ia-3", "cell": {"a": 11.36}, "sites": [["La", "8a", 0, 0, 0], ["La", "24d", 0.2785, 0, 0.25], ["O", "48e", 0.1021, 0.1395, 0.6283]]}}, "values": {"volume_Å3_per_atom": 18.54, "density_g_per_cm3": 5.84, "formation_energy_eV_per_atom": -3.427, "band_gap_eV": 3.52, "least_direct_gap_eV": 3.68, "magnetic_order": "none"}, "measured": ["Measured at an unlisted temperature: a = 11.420 Å (Bommer, Zeitschrift für anorganische und allgemeine Chemie 241, 273, 1939; COD 1537842). Cells that old were often given in kX units, and so may be 0.2% too short. The relaxed volume is 0.4% smaller. Only the cell is compared, since that entry's coordinates are uncertain."], "notes_on_the_results": {"notes": ["Relaxed La₂O₃: space group Ia-3, 40 atoms in the primitive cell, 18.54 Å³ per atom, 5.84 g/cm³", "Neighbours: La1 has 6 O at 2.45 Å [LaO₆ octahedron, angles 78 to 102°]. La2 has 6 O (2 at 2.42, 2 at 2.43 and 2 at 2.50 Å). O has 4 La at 2.42 to 2.50 Å. The shortest La–La distance is 3.80 Å.", "Formation energy: −3.427 eV per atom, from double hcp La (space group P6_3/mmc) and O₂ molecules.", "Magnetism: no moments survive from a start with parallel spins.", "Band gap (PBE): 3.52 eV, indirect, from H to Γ. The least direct gap is 3.68 eV, at Γ."]}, "run_times": {"this_calculation": ["The learned potential PET-MAD, first guess at the structure, which DFT may not use (40 atoms): 15 s on 4 vCPUs (AMD EPYC).", "VASP, PBE single point, 2 runs (40 atoms): 4.5 min (3×3×3 k-mesh) and 5.3 min (2×2×2 k-mesh, spin-polarised, light settings) on 32 vCPUs (AMD EPYC).", "The learned potential PET-OMat, finite-difference Hessian to precondition DFT's relaxation (40 atoms): 10 s on 4 vCPUs (Intel Xeon).", "VASP, PBE relaxation (40 atoms, 2×2×2 k-mesh, 3 steps): 7.2 min on 32 vCPUs (AMD EPYC).", "VASP, PBE single point with band energies (40 atoms, 3×3×3 k-mesh, bands at 59 k-points): 44 min on 32 vCPUs (AMD EPYC).", "Together these used 33 vCPU-hours."]}}